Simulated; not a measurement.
{"material": "A free film of polar orthorhombic (Pca2₁) Hf0.5Zr0.5O2 with (011) faces, 4 layers of cations thick, at its crystal's own lattice, with 1 × (OH⁻ added on the polarisation's positive face and H⁺ added on its negative one) in the cell", "series": ["A free film of polar orthorhombic (Pca2₁) Hf0.5Zr0.5O2 with (011) faces, at its crystal's own lattice, with 1 × (OH⁻ added on the polarisation's positive face and H⁺ added on its negative one) in the cell. What changes is the thickness.", "A free film of polar orthorhombic (Pca2₁) Hf0.5Zr0.5O2 with (011) faces, 4 layers of cations thick, at its crystal's own lattice. What changes is what cancels the polarisation's bound charge.", "A free film of a compound in the phase polar orthorhombic (Pca2₁) with (011) faces, 4 layers of cations thick, at its crystal's own lattice, with 1 × (OH⁻ added on the polarisation's positive face and H⁺ added on its negative one) in the cell. What changes is the compound."], "method": "Plane-wave PAW DFT in VASP 6.6.1, with static nuclei and a 600 eV cutoff, on a neutral periodic film of Zr4Hf4O17H2 with 14 Å of vacuum and a dipole correction. It was cut from the crystal's r²SCAN+rVV10 structure (indexed on a cell of 5.248, 5.039 and 5.061 Å at 90.0°, 90.2° and 90.0°), with a face of 5.248 × 7.142 Å at 89.9°. Hf and Zr fill alternate planes, which cross the film. Energies are on a 2×1 k-mesh that is shifted off Γ. Levels are on a 2×2 one with Γ, which can miss a band's edge, and so are HSE06's energies, as differences from r²SCAN+rVV10's. One-shot HSE06 is HSE06's energy and levels on r²SCAN+rVV10's orbitals, without self-consistency. There is no vibrational energy, substrate or electrode. The learned potential PET-MAD, with an electrostatic term of ours, relaxed 1072 arrangements of a face on 2 cuts of the crystal, with the inside held, and then 46 whole films. It also relaxed 5 starts made from the forms that like films take at another thickness or strain, in a smaller cell or in a like compound, or from its own with Hf and Zr exchanged. With steps from PET-MAD, r²SCAN+rVV10 relaxed 4 structures, and this is the lowest that keeps the phase. The others ended +0.02, +0.04 and +0.08 eV from it. No larger cell was searched, and no other phase unless this film or a like one fell into it. Every atom was free, with no symmetry. The other functionals' values are single points on that structure and on its crystal's. By our own marks, a film keeps its phase if at most a twentieth of its middle layers' bonds break, as few are new, and as vectors they lie within 0.35 Å of the crystal's on average. A bond that moves by over 1.2 Å counts as broken.", "known_errors": ["We have no measured energy for this sort of ending.", "The crystals' ionisation energies in HSE06, one-shot or self-consistent, against 9 from photoemission on oxides and GaN: 7% off on average (our mark is 10%), and 3 are too large in size; the changes between them are 71% off (mark 50%), and 24 of 27 go the right way. This missed our marks.", "A search with twice the effort, from another seed, found a lower form, by over 0.02 J/m², in 3 of 34 films with an ending or moved ions that keep their phase. The largest gain was 0.09 J/m², or 8% of their mean surface energy.", "The records give the forms so found, but a film with no such start may have missed as much.", "With hydrogen on the faces, the levels depend on which of several nearly tied arrangements is lowest. In 33 of our first 94 watered films with several forms, those within 0.1 eV of each other differed by over 0.5 eV in the vacuum's step, and by up to 1.9 eV, or 30% of an ionisation energy.", "In PBEsol, Quantum ESPRESSO's energies for each area differ from VASP's by 1.1% on average, in 82 of our bare films.", "On average over the 306 of our bare Hf0.5Zr0.5O2 films that had both, one-shot HSE06 differs from self-consistent HSE06 by 0.2% in the energy for each area, +0.05 eV (+0.6%) in the ionisation energy and +0.13 eV (+2.4%) in the gap."], "doubts": ["Some of these results are doubtful; see the notes after them."], "thickness_at_the_crystal's_density_nm": 0.71, "r²SCAN+rVV10_phase": "Of the 31 bonds that its middle has as cut, it has broken 0, and it has made 1 new. As vectors they lie 0.24 Å from the crystal's. The coordination there is 6.6. So it keeps its phase.", "energies": {"about": "The film's energy over that of its crystal and the gases, for the area of its two faces, so it's their mean. The cell takes up 1 H2O, as free molecules at 0 K.", "surface_energy_J_per_m2": {"r²SCAN+rVV10": 1.292, "r²SCAN": 1.08, "PBEsol": 0.994, "LDA": 1.15, "one-shot HSE06": 0.982, "HSE06": 0.98, "spread_as_percent_of_the_main_value": 24}, "the_compound's_usual_phase": "monoclinic (P2₁/c)", "the_film's_energy_over_that_phase's_crystal_and_the_gases_meV_per_cation": {"r²SCAN+rVV10": 794.6, "r²SCAN": 686.0, "PBEsol": 636.5, "LDA": 715.6, "one-shot HSE06": 640.6, "HSE06": 639.5}, "its_own_crystal's_part_of_that_meV_per_cation": {"r²SCAN+rVV10": 38.7, "r²SCAN": 54.6, "PBEsol": 55.2, "LDA": 43.3, "one-shot HSE06": 66.1, "HSE06": 66.5}, "energy_of_the_change_from_the_bare_film_eV": {"for": "each pair of charges", "r²SCAN+rVV10": -3.421, "r²SCAN": -3.269, "PBEsol": -3.162, "LDA": -3.605, "one-shot HSE06": -3.103, "HSE06": -3.103, "methods_agree_on_the_sign": "yes"}}, "r²SCAN+rVV10_stress": {"about": "The film's stress beyond its crystal's, as the mean of its two faces. It's positive where a face would shrink, and x is along the cell's first axis.", "surface_stress_N_per_m": {"xx": -0.77, "yy": 3.4, "xy": 0.08}}, "r²SCAN+rVV10_polarisation": {"the_crystal's_bound_charge_by_formal_charges": "0.91 e on each face of the cell (39 μC/cm²), positive on the bottom", "opposite_charge_of_the_moved_ions_e": 1, "cations'_mean_shift_against_the_anions_along_x_y_and_the_normal_A": {"in_the_crystal": [0.016, 0.204, -0.203], "in_the_film's_middle": [0.006, 0.239, -0.224]}, "about_that_shift": "The film's is the crystal's, plus the mean change in each middle cation's offset from the centre of the 8 anions that are its nearest in the unstrained crystal.", "that_shift_in_the_middle_along_the_crystal's_as_percent_of_it": 113}, "levels_eV": {"the_top's_vacuum_over_the_bottom's": {"r²SCAN+rVV10": -1.13, "r²SCAN": -1.14, "PBEsol": -1.01, "LDA": -0.97, "HSE06": -1.27}, "about_the_edges": "Against the vacuum beside each face. The film's own edges are its last filled and first empty levels, wherever in the film they lie. The crystal's edges are those of the bulk, placed by the mean potential at the middle layers' cations, so they leave out surface states and confinement.", "the_film's_own_edges": {"r²SCAN+rVV10": {"top": {"ionisation_energy": 5.97, "electron_affinity": 1.79}, "bottom": {"ionisation_energy": 7.1, "electron_affinity": 2.93}, "gap": 4.17}, "one-shot HSE06": {"top": {"ionisation_energy": 6.72, "electron_affinity": 1.36}, "bottom": {"ionisation_energy": 7.85, "electron_affinity": 2.49}, "gap": 5.36}, "HSE06": {"top": {"ionisation_energy": 6.61, "electron_affinity": 1.41}, "bottom": {"ionisation_energy": 7.88, "electron_affinity": 2.67}, "gap": 5.2}}, "the_crystal's_edges": {"r²SCAN+rVV10": {"top": {"ionisation_energy": 6.15, "electron_affinity": 1.57}, "bottom": {"ionisation_energy": 7.28, "electron_affinity": 2.71}, "gap": 4.58}, "one-shot HSE06": {"top": {"ionisation_energy": 6.9, "electron_affinity": 1.11}, "bottom": {"ionisation_energy": 8.03, "electron_affinity": 2.24}, "gap": 5.79}, "HSE06": {"top": {"ionisation_energy": 6.82, "electron_affinity": 1.11}, "bottom": {"ionisation_energy": 8.09, "electron_affinity": 2.38}, "gap": 5.71}}, "change_in_the_crystal's_ionisation_energy_from_the_bare_film_as_the_faces'_mean": {"r²SCAN+rVV10": 0.2, "one-shot HSE06": 0.2, "HSE06": 0.24, "methods_agree_on_the_sign": "yes"}, "a_triplet's_energy_over_this_state_in_r²SCAN+rVV10": "about 4.5. "}, "r²SCAN+rVV10_structure": {"about": "Coordinations are Hoppe's effective ones, with their weighted bond lengths. An anion's charge is Bader's, with its hydrogens'. A face's anions are those down to 1.2 Å under its outer layer of cations.", "space_group_within_0.05_A": "P1", "its_cut_leaves_two_like_faces": false, "the_crystal": {"coordination": 6.8, "bond_A": 2.139, "bader_charge_e": 2.67, "anions": ["4 O on 3 cations at 2.11 Å, -1.33 e", "4 O on 4 cations at 2.18 Å, -1.34 e"]}, "layers_of_cations_from_the_top": {"coordination": [5.2, 6.7, 6.5, 5.7], "bond_A": [2.082, 2.143, 2.131, 2.083], "bader_charge_e": [2.6, 2.67, 2.64, 2.62]}, "spacings_between_them_A": [1.544, 2.057, 1.344], "their_changes_from_the_crystal's_percent": [-13.1, 14.6, -24.4], "each_face's_anions_and_any_foreign_ones_inside": {"top": ["1 O on 2 cations at 2.04 Å, -1.30 e", "3 O on 3 cations at 2.12 Å, -1.31 e", "1 OH on 2 cations at 2.21 Å, -0.71 e"], "bottom": ["1 O on 2 cations at 1.98 Å, -1.25 e", "3 O on 3 cations at 2.10 Å, -1.29 e", "1 OH on 1 cation at 1.93 Å, -0.63 e"]}, "cell_A": [[5.248, 0.0, 0.0], [0.018, 7.142, 0.0], [0.0, 0.0, 22.6]], "fractional_positions": {"H": "0.9911 0.9114 0.6912; 0.0510 0.8641 0.3088", "O": "0.4091 0.9741 0.6891; 0.2736 0.5089 0.6651; 0.8839 0.8696 0.6592; 0.7316 0.4633 0.6549; 0.1189 0.2156 0.6103; 0.2383 0.7595 0.5821; 0.6130 0.1308 0.5819; 0.7337 0.7198 0.5702; 0.8466 0.3794 0.5218; 0.3112 0.4689 0.5168; 0.2514 0.0215 0.5024; 0.7536 0.9699 0.4866; 0.6755 0.6125 0.4374; 0.1657 0.7387 0.4362; 0.2618 0.2553 0.4190; 0.7758 0.2441 0.4172; 0.9959 0.9554 0.3368", "Zr": "0.4559 0.2319 0.6534; 0.9640 0.9828 0.5691; 0.4690 0.7454 0.4949; 0.0099 0.4719 0.4446", "Hf": "0.5154 0.7295 0.6478; 0.0134 0.5031 0.5955; 0.5297 0.2356 0.4877; 0.0288 0.0238 0.4191"}}, "notes_on_the_results": {"doubts": ["The bare film that its change counts from is only metastable, 0.52 J/m² over one that has left the phase, in r²SCAN+rVV10."]}, "run_times": ["a crystal's r²SCAN+rVV10 relaxation in VASP, with steps from PET-MAD, 5 runs (12 to 24 atoms): 246 to 776 s each on 16 vCPUs (AMD EPYC, Intel Xeon).", "a search of the faces with the learned potential PET-MAD, 6 runs (24 to 27 atoms): 222 to 758 s each on 16 vCPUs (AMD EPYC, Intel Xeon).", "a film's r²SCAN+rVV10 relaxation in VASP, with steps from PET-MAD, 4 runs (27 atoms): 373 to 693 s each on 16 vCPUs (AMD EPYC, Intel Xeon).", "relaxations with the learned potential PET-MAD, 4 runs (24 to 27 atoms): 22 to 55 s each on 8 vCPUs (AMD EPYC, Intel Xeon).", "a film's single points in VASP, in r²SCAN+rVV10, r²SCAN, PBEsol and the LDA, with Bader's charges by critic2 (27 atoms): 333 s on 16 vCPUs (AMD EPYC).", "a film's r²SCAN+rVV10 single point in VASP, as a triplet (27 atoms): 440 s on 16 vCPUs (AMD EPYC).", "a film's one-shot HSE06 single point in VASP, after one in r²SCAN+rVV10, 2 runs (24 to 27 atoms): 244 to 346 s each on 16 vCPUs (AMD EPYC).", "a film's HSE06 single point in VASP, after one in r²SCAN+rVV10, 2 runs (24 to 27 atoms): 1,137 to 1,260 s each on 16 vCPUs (AMD EPYC).", "a crystal's single points in VASP, in r²SCAN+rVV10, r²SCAN, PBEsol and the LDA, with Bader's charges by critic2 (12 atoms): 135 s on 8 vCPUs (AMD EPYC).", "a crystal's one-shot HSE06 single point in VASP, after one in r²SCAN+rVV10, 3 runs (12 atoms): 174 to 210 s each on 8 vCPUs (AMD EPYC).", "a crystal's HSE06 single point in VASP, after one in r²SCAN+rVV10, 3 runs (12 atoms): 929 to 1,441 s each on 32 vCPUs (AMD EPYC).", "a crystal's single points in VASP, in r²SCAN+rVV10, r²SCAN, PBEsol and the LDA, with Bader's charges by critic2, 2 runs (12 atoms): 169 to 322 s each on 16 vCPUs (AMD EPYC).", "a film's r²SCAN+rVV10 relaxation in VASP, with steps from PET-MAD, 6 runs (24 atoms): 312 to 2,205 s each on 8 vCPUs (AMD EPYC).", "a film's single points in VASP, in r²SCAN+rVV10, r²SCAN, PBEsol and the LDA, with Bader's charges by critic2 (24 atoms): 496 s on 8 vCPUs (AMD EPYC).", "a molecule's r²SCAN+rVV10 relaxation in VASP, and its single points in the other functionals (3 atoms): 457 s on 16 vCPUs (AMD EPYC)."]}